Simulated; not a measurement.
{"formula": "LiDySn", "space_group": "P6_3mc", "property": "band gap", "method": {"name": "HSE06, without phonons or spin–orbit coupling", "program": "our DFT code", "known_error": "In our tests HSE06 closed several narrow gaps, of up to 0.3 eV, and an optical one of 0.75 eV. A zero can also be false where the real crystal has a lower symmetry."}, "notes": ["The remaining notes are on the crystal's structure and ground state.", "Dy is calculated as trivalent, with its 4f electrons held in the core, so their moment and levels are left out. Its PAW file is pslibrary's, regenerated with an added f projector that was set by agreement with VASP.", "The ground state's values with spin–orbit coupling are our DFT code's without it, plus the changes that VASP finds in r²SCAN, since our DFT code can't add it with our PAW files that hold 4f electrons in the core."], "caution": "Some of these results are doubtful; see the notes after them.", "structure": {"cell": {"a": 9.315, "c": 7.349}, "sites": [["Li", "2b", "1/3", "2/3", 0], ["Li", "6c", 0.1668, 0.8332, 0.3818], ["Dy", "2a", 0, 0, 0.1729], ["Dy", "6c", 0.4883, 0.5117, 0.679], ["Sn", "2b", "1/3", "2/3", 0.4135], ["Sn", "6c", 0.1667, 0.8333, 0.9429]], "relaxed_in": "r²SCAN", "starting_structure": "a calculated one from the Materials Project"}, "values": {"band_gap_eV": 0.0}, "ground_state": {"method": "r²SCAN", "program": "our DFT code", "energy_above_hull_meV_per_atom": 0, "band_gap_eV": 0.0, "band_gap_with_spin_orbit_eV": 0.0, "magnetic_order_without_4f_moments": "none"}, "notes_on_the_results": {"notes": ["The valence and conduction bands overlap, by at least 0.19 eV.", "With spin–orbit coupling a gap may open where bands touch or cross.", "The remaining notes are on the crystal's structure and ground state.", "The ground state's bands, in r²SCAN, touch or overlap only slightly, and that functional can close a real gap."]}, "run_times": {"this_property": ["Our DFT code, HSE06 single point with band energies (24 atoms, 36 k-points, bands at 6 k-points): 7.5 min on 32 vCPUs (AMD EPYC)."]}}